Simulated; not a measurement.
{"formula": "In3Ga8Sn", "space_group": "P3m1", "property": "plasma frequency and Fermi velocity", "method": {"name": "r²SCAN", "program": "The DFT code and BoltzTraP2 26.3.1", "known_error": "In our tests on 28 metals, its plasma frequencies missed the measured ones by 13% in the median and were mostly too high, most of all in the magnets Fe and FeSn, at 1.7 and 2.6 times the measured."}, "notes": ["BoltzTraP2 interpolated the bands from 4918 irreducible k-points. The sums over the Fermi surface are at 300 K, without spin–orbit coupling. The plasma frequency is Drude's, unscreened. All electrons are taken to have one mean free path λ, which isn't calculated. Correlations that make electrons heavier are left out.", "The remaining notes are on the crystal's structure and ground state.", "r²SCAN puts grey tin, the reference for Sn, about 0.1 eV per atom too far below white tin, the metal (against the real difference in Mehl et al., arXiv:2010.07168). So a metal's formation energy can be about 0.1 eV too high for each Sn atom, as our fit to measured intermetallics also finds, with a wide scatter. That changes its energy above the hull only where elemental Sn is a competing phase."], "structure": {"cell": {"a": 5.727, "c": 8.887}, "sites": [["In", "1a", 0, 0, 0], ["In", "1a", 0, 0, 0.3646], ["In", "1b", "1/3", "2/3", 0.484], ["Ga", "1c", "2/3", "1/3", 0.4297], ["Ga", "1c", "2/3", "1/3", 0.9273], ["Ga", "3d", 0.4944, 0.5056, 0.1748], ["Ga", "3d", 0.8392, 0.1608, 0.6791], ["Sn", "1b", "1/3", "2/3", 0.8448]], "relaxed_in": "r²SCAN", "starting_structure": "a calculated one from the Alexandria database"}, "values": {"plasma_frequency_eV": 8.29, "rms_fermi_velocity_1e5_m_per_s": 11.8, "resistivity_times_mean_free_path_1e-16_ohm_m2": 8.83, "lowest_plasma_frequency_eV": 7.61, "highest_plasma_frequency_eV": 8.61, "resistivity_times_mean_free_path_along_best_axis_1e-16_ohm_m2": 8.34, "resistivity_times_mean_free_path_along_worst_axis_1e-16_ohm_m2": 10.0}, "ground_state": {"method": "r²SCAN", "program": "dft", "energy_above_hull_meV_per_atom": 141, "magnetic_order": "none"}, "notes_on_the_results": {"notes": ["The plasma frequency is 8.61 eV in the ab plane and 7.61 along c, with a root mean square of 8.29. On their own k-mesh, these sums have 0.40 states per eV and atom at the Fermi level.", "The resistivity times λ is 8.34 × 10⁻¹⁶ Ω m² in the ab plane and 10.0 along c, with a harmonic mean of 8.83."]}, "run_times": {"this_property": ["r²SCAN single point with band energies, 13 runs (12 atoms, 240 k-points): from 10 s (bands at 50 k-points) to 98 s (bands at 1,972 k-points) on 16 vCPUs (AMD EPYC), summing to 11 min.", "BoltzTraP2, band interpolation and Boltzmann transport, 5 runs (12 atoms, 8 bands): from 14 s (285 irreducible k-points) to 39 s (1,972 irreducible k-points) on 4 vCPUs (AMD EPYC), summing to 1.9 min.", "BoltzTraP2, band interpolation and Boltzmann transport (12 atoms, 8 bands, 4,918 irreducible k-points): 1.9 min on 32 vCPUs (AMD EPYC).", "Together these used 4.0 vCPU-hours."]}}